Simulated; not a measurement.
{"series": "A molecule breaks one of a surface atom's bonds (the etchant: HF; the proton's relay: HF; the surface: α-cristobalite SiO₂(101) with 4.9 single silanols per nm²; the site: 1; the atom's end groups: F; the atom's bonds to the solid: 3; the kind of bond: one to the solid)", "what_changes": "the atom's replaced neighbours, and where an atom has unlike bonds the one that breaks", "about": "These values are gathered from the members' own records, and the series may have further members that aren't given here. A pair of members is compared in the methods that have both. The methods disagree on it if two put it in opposite orders, each by more than any stated margin, and it's otherwise too close to tell if one is within that margin. Signs are counted likewise. A percentage is null where the mean size is within the margin. Agreement between methods doesn't show that they're right.", "quantities": [{"quantity": "the barrier from the lowest earlier minimum on the surface to the saddle, in eV", "methods_and_checks": ["Plane-wave PAW DFT on slabs in the DFT code, with no zero-point terms. A learned potential proposed the structures, r²SCAN+rVV10 converged them, and any other method is a single point on those. Where 17 saddles from the same search were set against experiments, mostly for small molecules on silicon and metals, r²SCAN+rVV10's energy from the gas was off by 0.38 eV on average (70% of their mean size), and too low in 16. Against seven measured activation energies of eliminations from silanes, halodisilanes and germanes in the gas, r²SCAN+rVV10 with zero-point terms was off by 0.18 eV on average (8%), and missed our mark on the changes between like reactions (0.28 eV off, or about 100% of their mean size). On those molecules ωB97M-V (7%) and CCSD(T) (5%) met our marks. The highest step of one atom's removal didn't predict the measured activation energies of eight whole etches of Si and SiO₂, and missed our mark. Three of those, all by halogens or their atoms, had a stage for which no path to a stable product was found, and the other five were off by 0.8 eV on average (about 80%). RPBE has no dispersion term, so can put a state that dispersion binds, as it does a large adsorbed molecule, far too high. The methods' agreement is therefore also counted without it. A value “on a cluster” is a hybrid's on the slab, corrected to the named method on a cluster that is cut from it, and so isn't independent of that hybrid's."]}, {"quantity": "the largest rise on the whole way from the reactants to the products, any desorption included, in eV", "methods_and_checks": ["Plane-wave PAW DFT on slabs in the DFT code, with no zero-point terms. A learned potential proposed the structures, r²SCAN+rVV10 converged them, and any other method is a single point on those. Where 17 saddles from the same search were set against experiments, mostly for small molecules on silicon and metals, r²SCAN+rVV10's energy from the gas was off by 0.38 eV on average (70% of their mean size), and too low in 16. Against seven measured activation energies of eliminations from silanes, halodisilanes and germanes in the gas, r²SCAN+rVV10 with zero-point terms was off by 0.18 eV on average (8%), and missed our mark on the changes between like reactions (0.28 eV off, or about 100% of their mean size). On those molecules ωB97M-V (7%) and CCSD(T) (5%) met our marks. The highest step of one atom's removal didn't predict the measured activation energies of eight whole etches of Si and SiO₂, and missed our mark. Three of those, all by halogens or their atoms, had a stage for which no path to a stable product was found, and the other five were off by 0.8 eV on average (about 80%). RPBE has no dispersion term, so can put a state that dispersion binds, as it does a large adsorbed molecule, far too high. The methods' agreement is therefore also counted without it. A value “on a cluster” is a hybrid's on the slab, corrected to the named method on a cluster that is cut from it, and so isn't independent of that hybrid's."]}, {"quantity": "the saddle's energy from the gas, in eV", "methods_and_checks": ["Plane-wave PAW DFT on slabs in the DFT code, with no zero-point terms. A learned potential proposed the structures, r²SCAN+rVV10 converged them, and any other method is a single point on those. Where 17 saddles from the same search were set against experiments, mostly for small molecules on silicon and metals, r²SCAN+rVV10's energy from the gas was off by 0.38 eV on average (70% of their mean size), and too low in 16. Against seven measured activation energies of eliminations from silanes, halodisilanes and germanes in the gas, r²SCAN+rVV10 with zero-point terms was off by 0.18 eV on average (8%), and missed our mark on the changes between like reactions (0.28 eV off, or about 100% of their mean size). On those molecules ωB97M-V (7%) and CCSD(T) (5%) met our marks. The highest step of one atom's removal didn't predict the measured activation energies of eight whole etches of Si and SiO₂, and missed our mark. Three of those, all by halogens or their atoms, had a stage for which no path to a stable product was found, and the other five were off by 0.8 eV on average (about 80%). RPBE has no dispersion term, so can put a state that dispersion binds, as it does a large adsorbed molecule, far too high. The methods' agreement is therefore also counted without it. A value “on a cluster” is a hybrid's on the slab, corrected to the named method on a cluster that is cut from it, and so isn't independent of that hybrid's."]}, {"quantity": "the adsorption energy, in eV", "methods_and_checks": ["Plane-wave PAW DFT on slabs in the DFT code, with no zero-point terms. A learned potential proposed the structures, r²SCAN+rVV10 converged them, and any other method is a single point on those. Where 17 saddles from the same search were set against experiments, mostly for small molecules on silicon and metals, r²SCAN+rVV10's energy from the gas was off by 0.38 eV on average (70% of their mean size), and too low in 16. Against seven measured activation energies of eliminations from silanes, halodisilanes and germanes in the gas, r²SCAN+rVV10 with zero-point terms was off by 0.18 eV on average (8%), and missed our mark on the changes between like reactions (0.28 eV off, or about 100% of their mean size). On those molecules ωB97M-V (7%) and CCSD(T) (5%) met our marks. The highest step of one atom's removal didn't predict the measured activation energies of eight whole etches of Si and SiO₂, and missed our mark. Three of those, all by halogens or their atoms, had a stage for which no path to a stable product was found, and the other five were off by 0.8 eV on average (about 80%). RPBE has no dispersion term, so can put a state that dispersion binds, as it does a large adsorbed molecule, far too high. The methods' agreement is therefore also counted without it. A value “on a cluster” is a hybrid's on the slab, corrected to the named method on a cluster that is cut from it, and so isn't independent of that hybrid's."], "members": [{"member": "1 CH₂, bond to *CH₂ (a back bond)", "note": "Its own record lists a doubt. On its path the second molecule reacts by itself, and relays no proton, and the first only takes its place afterwards.", "r²SCAN+rVV10": -1.38, "CCSD(T) on a cluster": -1.17, "HSE06-D3(BJ)": -1.26, "rev-vdW-DF2": -1.26, "RPBE": -0.7, "ωB97M-V": -1.2}, {"member": "1 NH, bond to *NH (a back bond)", "note": "The bond may stay as a dative one, so this is an addition across it.", "r²SCAN+rVV10": -1.32, "CCSD(T) on a cluster": -1.13, "HSE06-D3(BJ)": -1.24, "rev-vdW-DF2": -1.2, "RPBE": -0.72, "ωB97M-V": -1.15}, {"member": "1 S, bond to *O (a back bond)", "note": "Its own record lists a doubt.", "r²SCAN+rVV10": -1.36, "CCSD(T) on a cluster": -1.16, "HSE06-D3(BJ)": -1.24, "rev-vdW-DF2": -1.24, "RPBE": -0.67, "ωB97M-V": -1.19}, {"member": "2 CH₂, bond to *CH₂ (a back bond)", "note": "Its own record lists a doubt.", "r²SCAN+rVV10": -1.45, "CCSD(T) on a cluster": -1.24, "HSE06-D3(BJ)": -1.34, "rev-vdW-DF2": -1.35, "RPBE": -0.77, "ωB97M-V": -1.27}, {"member": "2 NH, bond to *NH (a back bond)", "note": "Its own record lists a doubt. Its path starts with one bond already parted, for which no saddle was located. The bond may stay as a dative one, so this is an addition across it.", "r²SCAN+rVV10": -1.42, "CCSD(T) on a cluster": -1.21, "HSE06-D3(BJ)": -1.31, "rev-vdW-DF2": -1.31, "RPBE": -0.74, "ωB97M-V": -1.24}, {"member": "3 NH, bond to *NH (a back bond)", "note": "Its own record lists a doubt. Its path starts with one bond already parted, for which no saddle was located. In its adsorbed state a proton is shared or has passed to a base.", "r²SCAN+rVV10": -1.21, "CCSD(T) on a cluster": -0.84, "HSE06-D3(BJ)": -1.03, "rev-vdW-DF2": -1.11, "RPBE": -0.54, "ωB97M-V": -0.94}, {"member": "none, bond to *O (a back bond)", "r²SCAN+rVV10": -1.31, "CCSD(T) on a cluster": -1.12, "HSE06-D3(BJ)": -1.22, "rev-vdW-DF2": -1.22, "RPBE": -0.7, "ωB97M-V": -1.14}], "agreement": {"margin": 0.03, "all methods but CCSD(T) on a cluster and RPBE": {"on_each_member's_sign": {"agree": 7, "disagree": 0}, "on_each_pair's_order": {"agree": 15, "disagree": 0, "too_close_to_tell": 6}}, "all methods": {"on_each_member's_sign": {"agree": 7, "disagree": 0}, "on_each_pair's_order": {"agree": 13, "disagree": 1, "too_close_to_tell": 7}}, "HSE06-D3(BJ) against r²SCAN+rVV10": {"on_each_member's_sign": {"agree": 7, "disagree": 0}, "on_each_pair's_order": {"agree": 15, "disagree": 0, "too_close_to_tell": 6}, "mean_difference": 0.116, "mean_absolute_difference_as_percent_of_the_mean_size": 8.6, "mean_absolute_difference_in_changes_between_members_as_percent_of_their_mean_size": 37.0}, "rev-vdW-DF2 against r²SCAN+rVV10": {"on_each_member's_sign": {"agree": 7, "disagree": 0}, "on_each_pair's_order": {"agree": 17, "disagree": 0, "too_close_to_tell": 4}, "mean_difference": 0.109, "mean_absolute_difference_as_percent_of_the_mean_size": 8.0, "mean_absolute_difference_in_changes_between_members_as_percent_of_their_mean_size": 15.0}, "ωB97M-V against r²SCAN+rVV10": {"on_each_member's_sign": {"agree": 7, "disagree": 0}, "on_each_pair's_order": {"agree": 18, "disagree": 0, "too_close_to_tell": 3}, "mean_difference": 0.189, "mean_absolute_difference_as_percent_of_the_mean_size": 14.0, "mean_absolute_difference_in_changes_between_members_as_percent_of_their_mean_size": 33.0}, "CCSD(T) on a cluster against r²SCAN+rVV10": {"on_each_member's_sign": {"agree": 7, "disagree": 0}, "on_each_pair's_order": {"agree": 17, "disagree": 0, "too_close_to_tell": 4}, "mean_difference": 0.226, "mean_absolute_difference_as_percent_of_the_mean_size": 16.7, "mean_absolute_difference_in_changes_between_members_as_percent_of_their_mean_size": 59.0}, "RPBE against r²SCAN+rVV10": {"on_each_member's_sign": {"agree": 7, "disagree": 0}, "on_each_pair's_order": {"agree": 13, "disagree": 1, "too_close_to_tell": 7}, "mean_difference": 0.659, "mean_absolute_difference_as_percent_of_the_mean_size": 48.8, "mean_absolute_difference_in_changes_between_members_as_percent_of_their_mean_size": 42.0}}}, {"quantity": "the reaction energy, in eV", "methods_and_checks": ["Plane-wave PAW DFT on slabs in the DFT code, with no zero-point terms. A learned potential proposed the structures, r²SCAN+rVV10 converged them, and any other method is a single point on those. Where 17 saddles from the same search were set against experiments, mostly for small molecules on silicon and metals, r²SCAN+rVV10's energy from the gas was off by 0.38 eV on average (70% of their mean size), and too low in 16. Against seven measured activation energies of eliminations from silanes, halodisilanes and germanes in the gas, r²SCAN+rVV10 with zero-point terms was off by 0.18 eV on average (8%), and missed our mark on the changes between like reactions (0.28 eV off, or about 100% of their mean size). On those molecules ωB97M-V (7%) and CCSD(T) (5%) met our marks. The highest step of one atom's removal didn't predict the measured activation energies of eight whole etches of Si and SiO₂, and missed our mark. Three of those, all by halogens or their atoms, had a stage for which no path to a stable product was found, and the other five were off by 0.8 eV on average (about 80%). RPBE has no dispersion term, so can put a state that dispersion binds, as it does a large adsorbed molecule, far too high. The methods' agreement is therefore also counted without it. A value “on a cluster” is a hybrid's on the slab, corrected to the named method on a cluster that is cut from it, and so isn't independent of that hybrid's."], "members": [{"member": "1 CH₂, bond to *CH₂ (a back bond)", "note": "Its own record lists a doubt. On its path the second molecule reacts by itself, and relays no proton, and the first only takes its place afterwards.", "r²SCAN+rVV10": -0.65, "CCSD(T) on a cluster": -0.59, "HSE06-D3(BJ)": -0.44, "rev-vdW-DF2": -0.37, "RPBE": 0.18, "ωB97M-V": -0.56}, {"member": "1 NH, bond to *NH (a back bond)", "note": "The bond may stay as a dative one, so this is an addition across it. It's to the lowest product found. The path's own is -0.38 eV in r²SCAN+rVV10.", "r²SCAN+rVV10": -0.62, "CCSD(T) on a cluster": -0.44, "HSE06-D3(BJ)": -0.46, "rev-vdW-DF2": -0.45, "RPBE": 0.01, "ωB97M-V": -0.51}, {"member": "1 S, bond to *O (a back bond)", "note": "Its own record lists a doubt. It's to the lowest product found, which is at another bond or site than the path. The path's own is +0.09 eV in r²SCAN+rVV10.", "r²SCAN+rVV10": -0.34, "CCSD(T) on a cluster": -0.23, "HSE06-D3(BJ)": -0.22, "rev-vdW-DF2": -0.26, "RPBE": -0.03, "ωB97M-V": -0.29}, {"member": "2 CH₂, bond to *CH₂ (a back bond)", "note": "Its own record lists a doubt.", "r²SCAN+rVV10": -1.07, "CCSD(T) on a cluster": -1.0, "HSE06-D3(BJ)": -0.83, "rev-vdW-DF2": -0.81, "RPBE": -0.26, "ωB97M-V": -0.97}, {"member": "2 NH, bond to *NH (a back bond)", "note": "Its own record lists a doubt. The bond may stay as a dative one, so this is an addition across it. It's to the lowest product found. The path's own is -0.39 eV in r²SCAN+rVV10.", "r²SCAN+rVV10": -0.61, "CCSD(T) on a cluster": -0.45, "HSE06-D3(BJ)": -0.43, "rev-vdW-DF2": -0.41, "RPBE": 0.03, "ωB97M-V": -0.5}, {"member": "3 NH, bond to *NH (a back bond)", "note": "Its own record lists a doubt. In its adsorbed state a proton is shared or has passed to a base. It's to the lowest product found, which is at another bond or site than the path. The path's own is -0.54 eV in r²SCAN+rVV10.", "r²SCAN+rVV10": -0.73, "CCSD(T) on a cluster": -0.64, "HSE06-D3(BJ)": -0.58, "rev-vdW-DF2": -0.62, "RPBE": -0.31, "ωB97M-V": -0.67}, {"member": "none, bond to *O (a back bond)", "note": "It's to the lowest product found, which is at another bond or site than the path. The path's own is +0.05 eV in r²SCAN+rVV10.", "r²SCAN+rVV10": -0.47, "CCSD(T) on a cluster": -0.36, "HSE06-D3(BJ)": -0.32, "rev-vdW-DF2": -0.36, "RPBE": -0.07, "ωB97M-V": -0.42}], "agreement": {"margin": 0.03, "all methods but CCSD(T) on a cluster and RPBE": {"on_each_member's_sign": {"agree": 7, "disagree": 0}, "on_each_pair's_order": {"agree": 17, "disagree": 2, "too_close_to_tell": 2}}, "all methods": {"on_each_member's_sign": {"agree": 3, "disagree": 1, "too_close_to_tell": 3}, "on_each_pair's_order": {"agree": 11, "disagree": 9, "too_close_to_tell": 1}}, "HSE06-D3(BJ) against r²SCAN+rVV10": {"on_each_member's_sign": {"agree": 7, "disagree": 0}, "on_each_pair's_order": {"agree": 18, "disagree": 0, "too_close_to_tell": 3}, "mean_difference": 0.173, "mean_absolute_difference_as_percent_of_the_mean_size": 26.9, "mean_absolute_difference_in_changes_between_members_as_percent_of_their_mean_size": 18.5}, "rev-vdW-DF2 against r²SCAN+rVV10": {"on_each_member's_sign": {"agree": 7, "disagree": 0}, "on_each_pair's_order": {"agree": 17, "disagree": 1, "too_close_to_tell": 3}, "mean_difference": 0.173, "mean_absolute_difference_as_percent_of_the_mean_size": 26.9, "mean_absolute_difference_in_changes_between_members_as_percent_of_their_mean_size": 36.0}, "ωB97M-V against r²SCAN+rVV10": {"on_each_member's_sign": {"agree": 7, "disagree": 0}, "on_each_pair's_order": {"agree": 19, "disagree": 0, "too_close_to_tell": 2}, "mean_difference": 0.0814, "mean_absolute_difference_as_percent_of_the_mean_size": 12.7, "mean_absolute_difference_in_changes_between_members_as_percent_of_their_mean_size": 12.4}, "CCSD(T) on a cluster against r²SCAN+rVV10": {"on_each_member's_sign": {"agree": 7, "disagree": 0}, "on_each_pair's_order": {"agree": 19, "disagree": 0, "too_close_to_tell": 2}, "mean_difference": 0.111, "mean_absolute_difference_as_percent_of_the_mean_size": 17.4, "mean_absolute_difference_in_changes_between_members_as_percent_of_their_mean_size": 20.4}, "RPBE against r²SCAN+rVV10": {"on_each_member's_sign": {"agree": 3, "disagree": 1, "too_close_to_tell": 3}, "on_each_pair's_order": {"agree": 11, "disagree": 8, "too_close_to_tell": 2}, "mean_difference": 0.577, "mean_absolute_difference_as_percent_of_the_mean_size": 90.0, "mean_absolute_difference_in_changes_between_members_as_percent_of_their_mean_size": 94.5}}}]}